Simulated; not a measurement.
{"formula": "IrBi2", "space_group": "P2_1/c", "property": "Mössbauer parameters", "of": {"nucleus": "193Ir"}, "method": {"name": "r²SCAN+rVV10", "program": "dft", "known_error": "These runs use's own PAW data, which differ from the ground state's."}, "notes": ["Spin–orbit coupling is left out, which can move the gradients at and beside Ir and Bi. In our tests it moved some heavy elements' by next to nothing, and Bi's in Bi₂Se₃ by over half."], "caution": "The crystal's structure or ground state is in some doubt; see the notes after the results.", "structure": {"cell": {"a": 6.91, "b": 6.814, "c": 6.995, "beta": 115.94}, "sites": [["Ir", "4e", 0.228, 0.0014, 0.2105], ["Bi", "4e", 0.1541, 0.6396, 0.325], ["Bi", "4e", 0.3537, 0.1388, 0.622]], "relaxed_in": "r²SCAN+rVV10", "starting_structure": "a calculated one from the Materials Project"}, "values": {"sites": {"Ir": {"isomer_shift_mm_per_s": -0.7, "quadrupole_splitting_mm_per_s": 1.81, "Vzz_1e21_V_per_m2": 11.3, "asymmetry": 0.49, "Vzz_axis": "at 56° to its shortest bond (to Bi)"}}}, "ground_state": {"method": "r²SCAN+rVV10", "program": "dft", "energy_above_hull_meV_per_atom": 0, "magnetic_order": "none"}, "notes_on_the_results": {"notes": ["The parameters are for atoms at rest. Velocities are for the γ ray of 73 keV. The splitting has the sign of eQVzz, for the ground level's tabulated quadrupole moment Q of +751 mb (Stone, IAEA, INDC(NDS)-0833, 2021).", "By Löwdin's projections in the DFT code, Ir's d orbitals hold 8.20 electrons, and dxy + dx²−y² − (dxz + dyz)/2 − dz² is +0.02, with z along the axis of Vzz. These counts move charge from anions to cations, so they compare only between sites with like neighbours, and to about 0.03 electron. A positive imbalance makes Vzz more positive, but uneven p orbitals, which aren't counted, often outweigh it.", "The isomer shift is against Ir metal, from the density at the nucleus by a straight line that is fitted to the measured shifts of 7 sites. So few sites make the known error itself unsure, and five of them are complex ions, which we calculated in salts of our own choice.", "The remaining notes are on the crystal's structure and ground state.", "The ground state's bands, in r²SCAN+rVV10, touch or overlap only slightly, and that functional can close a real gap."]}, "run_times": {"this_property": ["r²SCAN+rVV10 single point with electric field gradients (12 atoms, 672 k-points): 43 s on 16 vCPUs (Intel Xeon).", "r²SCAN+rVV10 single point with electric field gradients on a coarser k-mesh as a check (12 atoms, 300 k-points): 2.3 min on 4 vCPUs (Intel Xeon).", "r²SCAN+rVV10 single point (12 atoms, 300 k-points): 22 s on 16 vCPUs (AMD EPYC).", "Together these used 27 vCPU-minutes."]}}